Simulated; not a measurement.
{"material": "amorphous Sb₃₄As₂₃Se₄₃", "nominal_atomic_percent": {"As": 23.0, "Sb": 34.0, "Se": 43.0}, "how_its_cells_were_made": "A learned potential (a NEP) cooled 6 melts of about 100 atoms (starting temperature 1200 K) at 0.7 K/ps, under 0.3 GPa, and another, PET-MAD, annealed them. VASP, in r²SCAN+rVV10 without spin, then relaxed each glass's atoms and volume at 0 K. The melts were cooled under a load, which was chosen to bring six trial glasses near their measured densities. So fast a quench leaves more disorder than a real glass has, and the composition may really crystallise or unmix.", "cell": "Number 6 of 6. One cell's values scatter about the glass's.", "atoms_in_the_cell": {"As": 23, "Sb": 35, "Se": 44}, "structure": {"method": "A learned potential's quench, last relaxed in r²SCAN+rVV10 by our DFT code.", "cubic_cell_side_angstrom": 14.468, "positions_angstrom": {"As": [[12.54, 6.27, 10.38], [1.1, 4.54, 5.76], [11.89, 3.66, 5.08], [14.27, 6.87, 12.09], [4.85, 12.42, 10.21], [14.05, 4.02, 3.87], [12.99, 8.51, 0.84], [7.95, 13.47, 5.71], [8.65, 2.92, 6.85], [4.47, 10.81, 4.89], [7.03, 2.57, 8.7], [3.49, 3.58, 2.26], [12.58, 2.49, 7.18], [5.44, 1.58, 7.09], [0.62, 1.8, 3.59], [0.48, 12.51, 7.91], [11.59, 1.35, 11.8], [0.09, 3.78, 7.85], [5.13, 1.74, 1.81], [6.41, 13.88, 7.55], [4.35, 12.59, 7.79], [7.59, 10.69, 12.05], [13.09, 0.62, 9.92]], "Sb": [[6.67, 11.85, 2.47], [13.25, 14.28, 2.54], [1.6, 13.36, 4.31], [13.72, 6.38, 7.91], [13.12, 4.9, 13.58], [0.83, 8.39, 2.27], [7.57, 8.21, 13.15], [1.83, 5.0, 10.79], [1.22, 13.03, 12.32], [10.61, 3.95, 8.39], [0.27, 9.94, 7.02], [5.8, 2.81, 13.85], [3.48, 6.32, 6.99], [9.99, 10.43, 10.76], [3.29, 5.37, 14.44], [5.32, 7.23, 3.37], [13.93, 9.38, 12.97], [11.45, 7.52, 3.91], [10.25, 10.94, 14.43], [2.76, 2.47, 5.16], [3.83, 9.7, 12.59], [3.5, 13.96, 13.93], [3.5, 0.65, 8.73], [5.5, 4.52, 10.51], [10.37, 2.04, 1.69], [8.38, 14.08, 13.79], [8.58, 10.3, 4.08], [12.98, 12.38, 9.75], [10.82, 9.52, 7.22], [9.7, 6.52, 0.73], [6.88, 6.24, 8.63], [8.17, 0.31, 9.62], [13.44, 13.19, 5.81], [9.79, 0.41, 7.23], [7.9, 4.38, 3.73]], "Se": [[2.52, 11.64, 10.51], [12.87, 9.22, 8.84], [7.67, 6.41, 11.15], [10.5, 5.05, 13.23], [10.48, 13.7, 12.21], [7.1, 1.94, 3.18], [10.73, 6.8, 6.27], [12.22, 10.67, 1.6], [4.97, 13.09, 4.25], [9.58, 13.97, 1.66], [9.34, 8.55, 9.15], [7.4, 5.29, 1.31], [2.05, 3.56, 13.08], [3.85, 6.43, 11.56], [3.38, 3.65, 9.09], [8.33, 2.18, 13.58], [8.28, 9.73, 1.12], [13.07, 10.7, 5.12], [10.9, 12.25, 8.22], [5.25, 8.2, 14.27], [5.66, 5.0, 4.87], [3.17, 7.81, 4.83], [2.05, 10.87, 4.76], [5.1, 8.02, 8.13], [14.0, 7.38, 4.4], [11.09, 1.54, 4.19], [8.04, 11.23, 6.54], [13.1, 3.98, 11.08], [0.74, 0.81, 11.07], [7.51, 8.0, 4.62], [6.23, 10.44, 10.08], [4.76, 10.05, 2.58], [1.63, 0.93, 6.97], [0.84, 12.96, 1.78], [1.66, 2.24, 1.47], [1.8, 9.94, 14.18], [4.95, 0.9, 12.26], [4.94, 11.83, 13.72], [1.65, 7.28, 8.66], [10.85, 8.93, 12.84], [11.22, 5.3, 2.49], [12.75, 1.5, 0.63], [9.83, 2.48, 10.48], [1.01, 6.04, 1.17]]}}, "density": {"method": "The volume that VASP's r²SCAN+rVV10 gave after the learned potential's quench.", "known_error": "It was about 4% under the measured density in 32 chalcogenide glasses and films.", "g_per_cm3": 5.19}, "thermal_conductivity": {"method": "Calculated by the harmonic theory of Allen and Feldman, in r²SCAN+rVV10 without spin, by our plane-wave PAW DFT code. That relaxed the cell's atoms again at its volume, to 0.003 eV/Å, and found its force constants by perturbation theory, at 300 eV and Γ. They were interpolated to 4×4×4 wavevectors, with the long-ranged forces of the Born charges. A mode's diffusivity sums its couplings to the others by the heat flux, and we gave that sum's delta function a Gaussian's standard deviation of 0.34 meV, which is four spacings of the lower half of the modes. The modes have Bose–Einstein statistics, and the structure is frozen at every temperature. Anharmonicity, the long free paths of sound waves, any electrons' heat and a film's interfaces are left out.", "known_error": "It usually reads low, and it failed its check on changes. For about 35 chalcogenide glasses and films at room temperature, it gave a median of about 0.75 of the measured value, and 0.6 to 1.15 for eight in ten. Most bulk selenides read about 0.7, as did Ge₂Sb₂Te₅, the best-measured film, while one laboratory's films and two Te-rich glasses mostly read high. It followed the changes among bulk Ge–Ga–Se glasses, but among like tellurides it did worse than assuming none. Other temperatures are unchecked, and many such glasses soften or crystallise below 600 K.", "at_300_k_w_per_m_k": 0.169, "along_x_y_and_z_at_300_k_w_per_m_k": [0.175, 0.163, 0.17], "by_temperature_w_per_m_k": {"100 K": 0.153, "150 K": 0.163, "200 K": 0.166, "250 K": 0.168, "300 K": 0.169, "400 K": 0.17, "500 K": 0.171, "600 K": 0.171}}, "dielectric_response": {"method": "Perturbation theory in r²SCAN+rVV10 by our DFT code, on one shifted k-point, with the ions' part from the harmonic modes at Γ. One soft mode can dominate that part in a cell.", "known_error": "These weren't checked against measurements, and defect levels in a quenched cell's gap can inflate them. In 99 chalcogenide cells the electronic constant was a median 6% above that of a method in VASP, and the static one 9%. In this cell, the program warned that the k-points may be too few for this response.", "electronic_dielectric_constant": 12.4, "static_dielectric_constant": 24.8, "mean_born_charges_e": {"As": 0.13, "Sb": 2.63, "Se": -2.16}}, "run_times": ["r²SCAN+rVV10 relaxation, perturbation theory with a field and Allen–Feldman sums in our DFT code (102 atoms): 1,169 s on 16 vCPUs (AMD EPYC)."]}